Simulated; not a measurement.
{"formula": "Sr4Pd5As5", "space_group": "Cmcm", "property": "electric field gradients and quadrupole couplings", "method": {"name": "r²SCAN", "program": "dft", "known_error": "In our tests on 74 crystals, 83 quadrupole couplings of various elements lay typically 10% from the measured ones, and within 25% four times in five, though small ones can be far off."}, "notes": ["The gradients are for atoms at rest. Vzz is the tensor's principal value of largest size. A coupling is the size of eQVzz/h, for the isotope's tabulated quadrupole moment Q (Stone, IAEA, INDC(NDS)-0833, 2021). A site's number counts its element's sites in the structure's order."], "caution": "Some of these results are doubtful; see the notes after them.", "structure": {"cell": {"a": 4.339, "b": 32.673, "c": 8.737}, "sites": [["Sr", "8f", 0, 0.1935, -0.0018], ["Sr", "8f", 0, 0.4216, 0.0016], ["Pd", "4a", 0, 0, 0], ["Pd", "4c", 0, 0.1195, 0.25], ["Pd", "4c", 0, 0.2677, 0.25], ["Pd", "4c", 0, 0.5, 0.25], ["Pd", "4c", 0, 0.8809, 0.25], ["As", "4c", 0, 0.0438, 0.25], ["As", "4c", 0, 0.3445, 0.25], ["As", "4c", 0, 0.654, 0.25], ["As", "4c", 0, 0.7314, 0.25], ["As", "4c", 0, 0.9566, 0.25]], "relaxed_in": "r²SCAN", "starting_structure": "a guess, made by putting other elements into another crystal's structure, and relaxing or resizing it with learned potentials"}, "values": {"sites": {"Sr1": {"Vzz_1e21_V_per_m2": -1.79, "asymmetry": 0.65, "isotope": "87Sr", "quadrupole_coupling_size_MHz": 13.2, "highest_NQR_line_MHz": 2.13}, "Sr2": {"Vzz_1e21_V_per_m2": 1.82, "asymmetry": 0.57, "isotope": "87Sr", "quadrupole_coupling_size_MHz": 13.5, "highest_NQR_line_MHz": 2.18}, "Pd1": {"Vzz_1e21_V_per_m2": null}, "Pd2": {"Vzz_1e21_V_per_m2": null}, "Pd3": {"Vzz_1e21_V_per_m2": null}, "Pd4": {"Vzz_1e21_V_per_m2": null}, "Pd5": {"Vzz_1e21_V_per_m2": null}, "As1": {"Vzz_1e21_V_per_m2": 6.05, "asymmetry": 0.13, "Vzz_axis": "along b (towards a neighbouring Pd)", "isotope": "75As", "quadrupole_coupling_size_MHz": 45.5, "highest_NQR_line_MHz": 22.8}, "As2": {"Vzz_1e21_V_per_m2": -9.04, "asymmetry": 0.02, "Vzz_axis": "along c", "isotope": "75As", "quadrupole_coupling_size_MHz": 68.0, "highest_NQR_line_MHz": 34.0}, "As3": {"Vzz_1e21_V_per_m2": 21.4, "asymmetry": 0.31, "Vzz_axis": "along b (towards a neighbouring As)", "isotope": "75As", "quadrupole_coupling_size_MHz": 161, "highest_NQR_line_MHz": 81.6}, "As4": {"Vzz_1e21_V_per_m2": 20.6, "asymmetry": 0.47, "Vzz_axis": "along b (towards a neighbouring As)", "isotope": "75As", "quadrupole_coupling_size_MHz": 155, "highest_NQR_line_MHz": 80.1}, "As5": {"Vzz_1e21_V_per_m2": 9.1, "asymmetry": 0.04, "Vzz_axis": "along b (towards a neighbouring Pd)", "isotope": "75As", "quadrupole_coupling_size_MHz": 68.4, "highest_NQR_line_MHz": 34.2}}}, "ground_state": {"method": "r²SCAN", "program": "dft", "energy_above_hull_meV_per_atom": 0, "magnetic_order": "none"}, "notes_on_the_results": {"notes": ["In 10²¹ V/m², Vzz comes out as +5.9 (asymmetry 0.09) at Pd1, +11.5 (asymmetry 0.21) at Pd2, +8.62 (asymmetry 0.25) at Pd3, +5.66 (asymmetry 0.33) at Pd4 and +10.1 (asymmetry 0.66) at Pd5. That isn't given as a value, since it's what is left of large parts that cancel, on which our codes have disagreed.", "At As5, a coarser mesh of k-points changes the gradient by 5%.", "By Löwdin's projections, As3's p orbital along the axis of Vzz holds 1.00 electrons, and the two across it 1.36 each on average; As4's p orbital along the axis of Vzz holds 1.00 electrons, and the two across it 1.35 each on average; As5's p orbital along the axis of Vzz holds 1.10 electrons, and the two across it 1.28 each on average. These counts move charge from anions to cations, so they compare only between sites with like neighbours, and to about 0.03 electron. In our tests such counts followed large changes of a gradient, but not always those of about 10%.", "At Sr1 and Sr2, a coarser mesh of k-points may change the gradient by up to a quarter, or by 0.04 × 10²¹ V/m² where it is small."]}, "run_times": {"this_property": ["r²SCAN single point with electric field gradients, 2 runs (28 atoms): 45 s (120 k-points) and 82 s (240 k-points) on 16 vCPUs (Intel Xeon).", "r²SCAN single point (28 atoms, 144 k-points): 80 s on 16 vCPUs (Intel Xeon).", "Together these used 55 vCPU-minutes."]}}